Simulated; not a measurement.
{"formula": "RaCrF4", "space_group": "I4/mcm", "property": "magnetocrystalline anisotropy and orbital moments", "method": {"name": "r²SCAN with spin–orbit coupling, in the projected form, by second variation, without the spins' canting", "program": "dft", "known_error": "Our tests hardly cover such a crystal, and so don't give its error. r²SCAN has no unique form for spins that can tilt. On 60 random magnets with small cells, in the DFT code but with older PAW data and coarser k-meshes, the spin–orbit part in its multicollinear form, which we trust less, differed from the projected form's by a median of 21%, and had the other sign for 6."}, "notes": ["These values belong to the calculated collinear order, which may well not be the real one, and another order would have others.", "Spin–orbit coupling is added to the collinear state by second variation. In r²SCAN the spin moments within atomic spheres are Cr ±3.01 μB. This calculation leaves out the U, so its moments and gap differ from the ground state's. Without spin–orbit coupling, and on a rough k-mesh, the gap is about 2.9 eV.", "With so heavy an element, second variation can be a third off a self-consistent result.", "The anisotropy is for 0 K, and includes the dipolar energy. We haven't tested the orbital moments against measurements.", "The remaining notes are on the crystal's structure and ground state.", "Nearly all the compounds of Ra from which the hull is built are copies of like elements' compounds, so a missing competing phase is likelier than usual.", "In our tests on five chlorides and bromides, the gap in r²SCAN with a U was up to 1.5 eV too narrow. We have tested no fluoride, whose gap may be several eV too narrow.", "r²SCAN+U can choose the wrong magnetic order, or give one to a crystal that really has none."], "caution": "Some of these results are doubtful; see the notes after them.", "structure": {"cell": {"a": 6.179, "c": 11.374}, "sites": [["Ra", "4a", 0, 0, 0.25], ["Cr", "4d", 0, 0.5, 0], ["F", "16l", 0.1605, 0.6605, 0.1204]], "relaxed_in": "r²SCAN+U (U = 1 eV on Cr)", "starting_structure": "a calculated one, made by putting other elements into a structure from the Materials Project or the Crystallography Open Database, with its cell estimated from like compounds, by learned potentials and a fit to DFT's volumes"}, "values": {"anisotropy_constant_MJ_per_m3": -0.27, "anisotropy_energy_meV_per_magnetic_atom": -0.18, "easy_plane_at_right_angles_to": "c", "direction_is_clear_of_the_known_error": null, "orbital_moments_μB": {"spins along c": {"Cr": -0.01}, "spins along a": {"Cr": -0.021}}}, "ground_state": {"method": "r²SCAN+U", "program": "dft", "energy_above_hull_meV_per_atom": 68, "magnetic_order": "antiferromagnetic", "kind_of_order_is_decided_in_this_method": false}, "notes_on_the_results": {"notes": ["In the calculated order, spins are opposed in all of the Cr–Cr pairs at 4.37 Å and in all at 5.69 Å. The real crystal's pattern can be another.", "These values may be far off, even in sign, since it is an insulator whose Cr has 4 of one spin's d orbitals, and none of the other's, over 80% full.", "The spins come out lying in the plane at right angles to c. Along c they cost 0.183 meV per magnetic atom more, so K = −0.271 MJ/m³. In our tests on insulators semilocal functionals have missed by as much as this K, so which direction is easiest is in some doubt.", "In meV per magnetic atom, the energy along a less that along c is made of −0.203 from spin–orbit coupling in second variation and +0.020 from the dipolar fields between the atoms (without a sample's shape). Half the change in each element's spin–orbit energy is Ra −0.007, Cr −0.199, F +0.003. That splits what two elements cause together equally between them, and would add up to the first part if second order were exact.", "Orbital moments are means over a site's atoms, projected on orthogonalised (Löwdin) atomic orbitals, in second variation, and positive where parallel to the atom's spin.", "The dipolar part is summed over the spin density of the run without spin–orbit coupling. It leaves out each atom's field on itself, taking an atom to be all the points that lie nearest to it. With touching spheres as the atoms, it would be −0.004 meV per magnetic atom, in place of +0.020.", "In its projected form, r²SCAN sees the spin density only along the direction that is being tested, so a tilt of the spins away from that direction has no exchange field. Symmetry lets the spins cant when they lie along some of these directions. The projected form leaves out the energy of that canting, which can exceed the whole anisotropy, and reverse its sign. Second variation in the multicollinear form, which includes canting but can also give an ion a false anisotropy, above all one of spin ½, would make the whole energy along a less that along c −0.148 meV per magnetic atom, in place of −0.183.", "The finest k-mesh has 600 points, with a smearing of 0.05 eV. The directions are compared by their free energies at that smearing. The PAW data and the cutoff, of 627 eV, are the defaults of the DFT code.", "The remaining notes are on the crystal's structure and ground state.", "The lowest calculated mixture of competing phases rests on the fitted energy of Cr, with which that metal's compounds are usually off by 0.1 eV for each of its atoms, and seldom by over 0.3. Alloys and other metal-rich compounds of Cr are left out in r²SCAN+U, and one of them might lower the mixture.", "The magnetic order is undecided, since the lowest states are too close to rank with confidence.", "The gap depends on the order: in r²SCAN+U and on the same k-points, another state, with a net moment of 4.0 μB per formula unit, has a gap that is 0.31 eV narrower."]}, "run_times": {"this_property": ["r²SCAN single point (12 atoms, 75 k-points, spin-polarised): 31 s on 4 vCPUs (Intel Xeon).", "NumPy and SciPy, dipolar sum over the spin density: 15 s on 4 vCPUs (Intel Xeon).", "r²SCAN single point with force-theorem magnetic anisotropy, continued from the converged state, 2 runs (12 atoms, 75 k-points, 600-point k-mesh for the non-self-consistent bands, spin-polarised): 4.0 to 5.6 min each on 4 vCPUs (Intel Xeon).", "Together these used 42 vCPU-minutes."]}}